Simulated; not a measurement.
{"formula": "Y2MgCo5B2", "space_group": "P4/mbm", "property": "electric field gradients and quadrupole couplings", "method": {"name": "r²SCAN", "program": "dft", "known_error": "In our tests on 74 crystals, none a known magnet or with a U, 83 quadrupole couplings lay typically 10% from the measured ones, but small ones can be far off, and in four salts with nearly degenerate d orbitals Fe's Mössbauer splittings were mostly 1.6 to 3 times too large."}, "notes": ["The gradients are for atoms at rest. Vzz is the tensor's principal value of largest size. A coupling is the size of eQVzz/h, for the isotope's tabulated quadrupole moment Q (Stone, IAEA, INDC(NDS)-0833, 2021). A site's number counts its element's sites in the structure's order.", "The remaining notes are on the crystal's structure and ground state.", "r²SCAN puts the magnetic metals Cr, Fe and Co too low in energy beside many of their compounds, so one that has been made can seem unstable, most of all where that element is among its competing phases.", "r²SCAN can give a metal moments that are too large, or that the real one lacks, and can choose the wrong order."], "caution": "Some of these results are doubtful; see the notes after them.", "values": {"sites": {"Y": {"Vzz_1e21_V_per_m2": 14.4, "asymmetry": 0.37}, "Mg": {"Vzz_1e21_V_per_m2": 0.36, "asymmetry": 0.32, "isotope": "25Mg", "quadrupole_coupling_size_MHz": 1.73, "highest_NQR_line_MHz": 0.51}, "Co1": {"Vzz_1e21_V_per_m2": 4.0, "asymmetry": 0.65, "isotope": "59Co", "quadrupole_coupling_size_MHz": 40.6, "highest_NQR_line_MHz": 8.31}, "Co2": {"Vzz_1e21_V_per_m2": 0.7, "asymmetry": 0.29, "isotope": "59Co", "quadrupole_coupling_size_MHz": 7.09, "highest_NQR_line_MHz": 1.51}, "B": {"Vzz_1e21_V_per_m2": 0.25, "asymmetry": 0.05, "Vzz_axis": "at right angles to c", "isotope": "11B", "quadrupole_coupling_size_MHz": 0.245, "highest_NQR_line_MHz": 0.122}}}, "structure": {"cell": {"a": 9.218, "c": 3.035}, "sites": [["Y", "4g", 0.1781, 0.6781, 0], ["Mg", "2a", 0, 0, 0], ["Co", "2c", 0, 0.5, 0.5], ["Co", "8j", 0.0694, 0.2367, 0.5], ["B", "4g", 0.3829, 0.8829, 0]], "relaxed_in": "r²SCAN", "starting_structure": "a guess, made by putting other elements into a known structure and scaling its cell"}, "ground_state": {"method": "r²SCAN", "program": "dft", "energy_above_hull_meV_per_atom": 150, "magnetic_order": "ferrimagnetic", "kind_of_order_is_decided_in_this_method": false}, "notes_on_the_results": {"notes": ["Among the atoms of B, Vzz lies along 2 different directions.", "By Löwdin's projections, B's p orbital along the axis of Vzz holds 0.93 electrons, and the two across it 0.95 each on average. These counts move charge from anions to cations, so they compare only between sites with like neighbours, and to about 0.03 electron. In our tests an imbalance of under 0.2 electron followed the gradient poorly.", "At Y, Mg, Co1 and Co2, a coarser mesh of k-points may change the gradient by up to a quarter, or by 0.04 × 10²¹ V/m² where it is small.", "The gradients are those of the magnetic state, whose order, uneven filling of the orbitals or slight distortion can give a site a gradient or an asymmetry that the structure's symmetry forbids. Where it makes a site's atoms differ, the largest is given. Vzz runs from +0.39 to +0.70 at Co2. An NQR line leaves out the hyperfine field of that order, which would split it.", "The remaining notes are on the crystal's structure and ground state.", "The magnetic order is undecided, since the lowest states are too close to rank with confidence."]}, "run_times": {"this_property": ["r²SCAN single point with electric field gradients, 2 runs (20 atoms, spin-polarised): 3.9 min (352 k-points) and 5.5 min (700 k-points) on 16 vCPUs (Intel Xeon).", "r²SCAN single point (20 atoms, 352 k-points, spin-polarised): 3.0 min on 16 vCPUs (Intel Xeon).", "Together these used 3.3 vCPU-hours."]}}